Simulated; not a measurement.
{"formula": "In3GaN4", "space_group": "Cm", "property": "refractive index and optical absorption", "method": {"name": "r²SCAN by independent particles, moved to HSE06's gap, without excitons, local fields, phonons or spin–orbit coupling", "program": "dft", "known_error": "In our tests on 54 crystals with direct gaps over 1.2 eV, it missed the refractive index measured below the gap by 3% on average, while Abbe numbers were about a quarter too high, and absorption near the edge was often only half the measured."}, "notes": ["The onsets share the error of HSE06's gap. In our tests on 150 semiconductors to which it gave 1 to 4 eV, HSE06 missed the measured gap by 0.3 eV on average, and was up to about 1 eV too narrow in ionic ones."], "caution": "Some of these results are doubtful; see the notes after them.", "values": {"refractive_index_at_long_wavelengths": 2.6, "electronic_permittivity": 6.76, "refractive_index_at_589_nm": 2.56, "refractive_index_at_589_nm_by_polarisation": {"along b": 2.51, "at 13° from c": 2.56, "at 41° from a": 2.6}, "birefringence_at_long_wavelengths": 0.031, "birefringence_at_589_nm": 0.097, "abbe_number": null, "onset_of_direct_absorption_at_1_per_μm_eV": 1.07, "onset_above_band_gap_eV": 0.06, "onset_of_direct_absorption_at_10_per_μm_eV": 2.29, "direct_absorption_at_589_nm_per_μm": 9.1, "efficiency_of_an_ideal_solar_cell_0.5_μm_thick_by_direct_absorption_percent": 30.1}, "structure": {"cell": {"a": 12.681, "b": 3.449, "c": 5.992, "beta": 117.93}, "sites": [["In", "2a", 0, 0, 0], ["In", "2a", 0.2441, 0, 0.9068], ["In", "2a", 0.4888, 0, 0.4893], ["Ga", "2a", 0.7457, 0, 0.4176], ["N", "2a", 0.1947, 0, 0.2137], ["N", "2a", 0.4337, 0, 0.0975], ["N", "2a", 0.6827, 0, 0.6624], ["N", "2a", 0.9213, 0, 0.5933]], "relaxed_in": "r²SCAN", "starting_structure": "an ordered model of a disordered alloy, made by putting other elements into a structure from the Materials Project or the Crystallography Open Database and relaxing it with the learned potential PET-OMat"}, "ground_state": {"method": "r²SCAN", "program": "dft", "energy_above_hull_meV_per_atom": 47, "magnetic_order": "none"}, "notes_on_the_results": {"notes": ["Every transition is moved up by 0.68 eV, which makes the least direct gap 1.01 eV, as in HSE06. That is also its band gap.", "The transition across r²SCAN's least direct gap, at Γ, is allowed: its Kane energy 2|p|²/m is 2.53 eV, as a mean over polarisations. Another strong transition lies only 0.10 eV higher, and isn't counted.", "Some polarisation reaches 1 per μm at 1.02 eV, and at 1.13 eV all of them do, a spread of 0.11 eV. The first polarisation lies along b and the last nearly perpendicular to the bc plane, 90° apart.", "Up to 8 eV, the mean ε₂, smoothed, has a peak of 5.9 at 6.1 eV.", "Light of 589 nm lies above the direct gap, so the index there is the real part of a complex one, which we haven't tested and which can change fast with the wavelength. The mean index doesn't rise from 656 nm to 486, where it is 2.59 and 2.50, so it has no Abbe number.", "Sunlight (AM1.5G) offers 47.6 mA/cm² above the band gap of 1.01 eV, of which a film 500 nm thick on a mirror, with no reflection at its front, absorbs 45.4. With only the radiative loss of a perfect absorber with that gap, a film's efficiency would be 30.1%. That is as uncertain as the absorption near the edge.", "The shift exceeds the gap that it corrects, so the strength of the absorption near the edge is uncertain.", "The remaining notes are on the crystal's structure and ground state.", "Another structure of this formula, one from the Materials Project in space group P6_3mc, lies 26 meV per atom below the crystal.", "In r²SCAN, a gap as narrow as this crystal's is often half the real one, or less."]}, "run_times": {"this_property": ["HSE06 single point with band energies (8 atoms, 135 k-points, bands at 1 k-point): 17 s on 16 vCPUs (AMD EPYC).", "r²SCAN single point with independent-particle optics, 2 runs (8 atoms, 288 k-points): 19 s (1 k-point for the optics, 10 empty bands) and 5.6 min (26 empty bands) on 4 vCPUs (AMD EPYC).", "Together these used 28 vCPU-minutes."]}}